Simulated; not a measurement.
{"stack_from_the_bottom_up": "C54 TiSi2(001) | about 10 Å of melt-quenched TaN | C54 TiSi2(001)", "subject": "The electrical resistance and the adhesion of a thin melt-quenched film between two conductors, as at the floor of a via in a chip's wiring.", "series": ["Conductors on both sides of about 10 Å of melt-quenched TaN (what changes is the conductor)", "Films of melt-quenched TaN between two crystals of C54 TiSi2(001) (what changes is the film's thickness)", "Liners between two crystals of C54 TiSi2(001) (what changes is the liner, which is one sheet, a film of about 1 nm, or a few such films)"], "method": {"structure": "Plane-wave PAW r²SCAN in our DFT code, at 0 K, with a smooth cutoff centred on 510 eV and no spin–orbit coupling. The slab has 186 atoms and 79 Å², with vacuum beyond it and a dipole correction. Its crystals share one plane lattice, at which each bulk was relaxed along the normal. Each lead's outer planes keep that bulk's spacing, and the upper ones move as one block. The rest was relaxed with 12 k-points in the plane and 0.2 eV of Gaussian smearing, without spin.", "search": "The film's atoms were placed at random and heated to 5250 K between frozen leads, at a chosen density, on the learned potential PET-MAD-XS. It was cooled at once or within up to 7 ps (with every mass set to 40 u), and then briefly warmed to 700 K with the leads and its thickness free. Of 45 such quenches, PET-MAD picked the lowest that kept both leads whole and were nowhere much ordered, or else the least ordered. r²SCAN relaxed 3, which can order one further, and its lowest is given. So they're small samples of a very fast quench, chosen against order, and neither the film's lowest form nor a deposited film.", "resistance": "Landauer transmission at zero bias between two semi-infinite perfect crystals, from plane-wave PAW DFT in our DFT code, in r²SCAN, PBEsol and LAK (the meta-GGA of Lebeda, Aschebrock and Kümmel), all on one structure. The junction's potential comes from a slab of 318 atoms, with about 15 Å or more of each crystal, k-points that span 38 Å or more, a Gaussian smearing of 0.1 eV and no search for lower electronic states. Each crystal's potential comes from a bulk run of its own. The plane waves fade out smoothly around 510 eV in r²SCAN, 480 eV in PBEsol and 570 eV in LAK. The conductance per area, G, is averaged over the electrons' energies at 300 K, with the atoms at rest, and is summed over 74 inequivalent k-points in r²SCAN, on a fixed mesh of 12×12. With G₁ and G₂ the perfect crystals' ballistic conductances, the specific resistance is 1/G − (1/G₁ + 1/G₂)/2, a formula that takes the arriving electrons' directions to be randomised. 1 fΩ m² is 10⁻¹⁵ Ω m².", "adhesion": "The stack is parted at the weakest rigid cut that was found, which may run through the film, along one of its faces or just inside a lead. The rigid work of separation leaves each half's atoms as they were. The potentials ranked 80 partings, and r²SCAN their best 3. The relaxed work is the same cut's, and is lowered by any energy that the quenched film frees by rearranging, so that cut or another may relax to much less. The whole film is also parted rigidly from each lead, which strips off any of its light atoms that have bonded to that lead, and can leave one with no neighbour. Each half keeps the stack's plane lattice, and for the relaxed work was shaken and relaxed by r²SCAN, with no search for reconstructions. The energies are single points with 24 k-points and 0.15 eV of smearing, extrapolated to none, each with a search for lower electronic states, which tries other magnetic orders in r²SCAN only. PBEsol and RPBE use r²SCAN's structures, scaled evenly to their own mean volume of the two leads."}, "checks_and_errors": {"resistance": "This method missed its lab check. On sharp joins of 27 pairs of elemental metals, the main method differed from the resistances measured in cold, mostly sputtered multilayers by a factor of 1.8 on average, with 16 too high, and several off by over threefold. A magnet counted by a quarter of the sum of its two spins' resistances. Without the 4 pairs that mix most in those samples the mean factor was 1.6. Where two pairs' measurements differ by over 75%, it ordered them rightly 83% of the time. Through a layer of h-BN it was many orders of magnitude under the one measurement, whose transferred sheet may not have been in clean contact. We found no usable measurement for a conducting liner, a residue or a compound's join. As a second code, SIESTA with TBtrans repeated 88 of our smaller junctions in PBEsol, on the same structures and by the same formula. Of those, 53 had a liner or residue, and 81 were drawn at random. It gave no result on 2 more. It hadn't finished 2 more. Our DFT code's whole resistance differed from SIESTA's by a median 1.9%, and by at most 17%.", "adhesion": "Works of adhesion missed our lab check, on 12 similar pairs, nearly all with Cu. Clean cells at 0 K differed from the measurements, most of which were made hot, by 99% of their size on average (10 too high).", "our_tests_of_these_stacks": "In 12 stacks without a quenched film, longer leads with refined k-points moved the resistance by under 4%, but by 9% through graphene, and in eight denser k-points moved the work by under 1%. The other samples show how much the arrangement matters. No wider repeat or slower quench was tried.", "limits": "Each sample is one small periodic patch, whose atoms are at rest. Semilocal functionals can make an oxide or a nitride conduct too well."}, "layers_in_r²SCAN": {"lower TiSi2": {"crystal": "C54", "axes_of_its_indices_A": [4.8, 8.2, 8.5], "surface_cells": 4, "principal_strains_in_the_plane_percent": [0.0, 0.0], "strain_along_the_normal_percent": 0.0}, "TaN": {"atoms": {"Ta": 33, "N": 33}, "atoms_per_nm2": 83.9, "range_of_their_heights_A": 8.55}, "upper TiSi2": {"crystal": "C54", "axes_of_its_indices_A": [4.8, 8.2, 8.5], "surface_cells": 4, "principal_strains_in_the_plane_percent": [0.0, 0.0], "strain_along_the_normal_percent": 0.0, "least_angle_between_its_closest_rows_and_those_of_the_crystal_below_deg": 0}}, "resistance": {"by_method": {"r²SCAN": {"specific_resistance_fOhm_m2": 6.38, "conductance_per_fOhm_m2": 0.1215, "perfect_crystal's_ballistic_conductance_per_fOhm_m2": 0.539, "percent_of_channels_reflected": 77.5, "change_in_the_resistance_on_every_other_k_point_percent": -1.2}, "PBEsol": {"specific_resistance_fOhm_m2": 6.12, "conductance_per_fOhm_m2": 0.1253, "perfect_crystal's_ballistic_conductance_per_fOhm_m2": 0.537, "percent_of_channels_reflected": 76.7, "change_in_the_resistance_on_every_other_k_point_percent": 0.2}, "LAK": {"specific_resistance_fOhm_m2": 6.41, "conductance_per_fOhm_m2": 0.1211, "perfect_crystal's_ballistic_conductance_per_fOhm_m2": 0.542, "percent_of_channels_reflected": 77.6, "change_in_the_resistance_on_every_other_k_point_percent": -1.6}}, "range_across_methods_as_percent_of_their_mean": 4.6, "what_it_adds_to_a_via_of_10_by_10_nm_in_r²SCAN_ohm": 63.8}, "adhesion": {"the weakest cut": {"rigid_work_of_separation_J_m2": {"r²SCAN": 3.71, "PBEsol": 3.97, "RPBE": 3.2}, "relaxed_work_of_separation_J_m2": {"r²SCAN": 2.94, "PBEsol": 3.32, "RPBE": 2.55}, "where": "The cut leaves the film whole, and tears 8 Si + 4 Ti from the upper lead.", "work_functions_of_the_relaxed_faces_in_r²SCAN_eV": {"lower half": 4.58, "upper half": 3.78}}, "lower TiSi2 | TaN": {"rigid_work_of_parting_the_whole_film_from_that_lead_J_m2": {"r²SCAN": 4.25, "PBEsol": 4.43, "RPBE": 3.64}}, "TaN | upper TiSi2": {"rigid_work_of_parting_the_whole_film_from_that_lead_J_m2": {"r²SCAN": 4.2, "PBEsol": 4.41, "RPBE": 3.62}}}, "other_samples": [{"r²SCAN_energy_over_the_given_form_J_m2": 0.451, "r²SCAN_specific_resistance_fOhm_m2": 6.24, "r²SCAN_rigid_work_of_separation_J_m2": 3.56, "r²SCAN_relaxed_work_of_separation_J_m2": 2.98, "notes": ["The film is disordered, apart from any layering.", "The cut leaves the film whole, and tears 8 Si + 4 Ti from the upper lead.", "As the halves relaxed, 2 of the film's 66 atoms moved by over 0.5 Å, and the furthest went 0.5 Å.", "On parting, 2 Si of the leads moved by over 1 Å (up to 1.0), and the relaxed work includes whatever that rebuilding gains."]}, {"r²SCAN_energy_over_the_given_form_J_m2": 0.751, "r²SCAN_specific_resistance_fOhm_m2": 4.71, "r²SCAN_rigid_work_of_separation_J_m2": 3.75, "r²SCAN_relaxed_work_of_separation_J_m2": 3.0, "notes": ["The film is disordered, apart from any layering.", "The cut leaves the film whole, and tears 8 Si + 4 Ti from the lower lead.", "As the halves relaxed, 2 of the film's 66 atoms moved by over 0.5 Å, and the furthest went 0.9 Å.", "On parting, 2 Si of the leads moved by over 1 Å (up to 1.2), and the relaxed work includes whatever that rebuilding gains."]}], "with_copper_for_comparison": {"Cu(111) | about 10 Å of melt-quenched TaN | Cu(111)": {"specific_resistance_fOhm_m2": {"r²SCAN": 3.24, "PBEsol": 3.06, "LAK": 3.36}, "rigid_work_of_separation_J_m2": {"r²SCAN": 2.69, "PBEsol": 2.88, "RPBE": 2.06}, "notes": ["The cut parts the whole film cleanly from the upper lead."]}}, "bonds_and_charges_in_r²SCAN": {"TaN": {"its_atoms": {"N": {"atoms": 33, "mean_bader_charge_e": -1.68}, "Ta": {"atoms": 33, "mean_bader_charge_e": 1.72}}, "their_neighbours": {"N-N": {"shortest_A": 2.5}, "N-Si": {"shortest_A": 2.92}, "N-Ti": {"shortest_A": 2.04, "within_2.59_A": {"for_each_atom": 0.2, "mean_A": 2.12}}, "N-Ta": {"shortest_A": 1.97, "within_2.59_A": {"for_each_atom": 4.5, "mean_A": 2.18}}, "Ta-N": {"shortest_A": 1.97, "within_2.59_A": {"for_each_atom": 4.5, "mean_A": 2.18}}, "Ta-Si": {"shortest_A": 2.44, "within_3.07_A": {"for_each_atom": 0.8, "mean_A": 2.69}}, "Ta-Ti": {"shortest_A": 2.78, "within_3.48_A": {"for_each_atom": 0.7, "mean_A": 3.09}}, "Ta-Ta": {"shortest_A": 2.72, "within_3.48_A": {"for_each_atom": 6.8, "mean_A": 3.07}}}, "the_leads'_atoms_that_it_touches_beyond_that_range": {"Si": {"atoms": 16, "mean_bader_charge_e": -0.77}, "Ti": {"atoms": 8, "mean_bader_charge_e": 1.32}}}, "the leads' deeper relaxed planes": {"lower TiSi2": {"Si": {"atoms": 16, "mean_bader_charge_e": -0.61}, "Ti": {"atoms": 8, "mean_bader_charge_e": 1.25}}, "upper TiSi2": {"Ti": {"atoms": 8, "mean_bader_charge_e": 1.25}, "Si": {"atoms": 16, "mean_bader_charge_e": -0.61}}}, "net_bader_charge_e_per_nm2": {"lower TiSi2": -0.6, "TaN": 1.7, "upper TiSi2": -1.1}}, "notes": ["The film is disordered, apart from any layering: in its most ordered slice of 16 heavy atoms, the strongest Bragg peak off the normal has 0.81 of a lattice's amplitude, against 0.69 for random places.", "Of its 33 N atoms, the lower lead bonds to 4 and the upper to 3.", "As the halves relaxed, none of the film's 66 atoms moved by over 0.5 Å, and the furthest went 0.4 Å.", "On parting, 1 Si of the leads moved by over 1 Å (up to 1.1), and the relaxed work includes whatever that rebuilding gains.", "r²SCAN found moments of up to 0.2 μB in the lower half and 0.5 μB in the rigid lower half, counting the slab's far faces. The other methods' single points lost them, so those moments may be an artefact of r²SCAN."], "structure": {"about": "The relaxed slab. Its first 24 atoms and its next 24 are perfect crystal, which the lower and the upper lead continue.", "cell_A": [[9.515, 0.0, 0.0], [4.7148, 8.2647, 0.0], [0.0, 0.0, 43.0]], "atoms_A": [["Si", 9.516, 5.527, 8.63], ["Si", 2.401, 1.395, 8.63], ["Si", 4.759, 5.527, 8.63], ["Si", 7.159, 1.395, 8.63], ["Si", 9.471, 2.738, 8.63], ["Si", 7.071, 6.87, 8.63], ["Si", 4.714, 2.738, 8.63], ["Si", 11.829, 6.87, 8.63], ["Ti", 7.115, 4.132, 8.63], ["Ti", 0.0, 0.0, 8.63], ["Ti", 2.357, 4.132, 8.63], ["Ti", 4.757, 0.0, 8.63], ["Si", 10.65, 4.804, 6.5], ["Si", 3.535, 0.672, 6.5], ["Si", 5.892, 4.804, 6.5], ["Si", 8.292, 0.672, 6.5], ["Si", 8.338, 3.461, 6.5], ["Si", 5.937, 7.593, 6.5], ["Si", 3.58, 3.461, 6.5], ["Si", 10.695, 7.593, 6.5], ["Ti", 8.294, 6.199, 6.5], ["Ti", 1.179, 2.066, 6.5], ["Ti", 3.536, 6.199, 6.5], ["Ti", 5.936, 2.066, 6.5], ["Ti", 5.13, 4.969, 33.883], ["Ti", 7.53, 0.837, 33.883], ["Ti", 9.888, 4.969, 33.883], ["Ti", 2.773, 0.837, 33.883], ["Si", 5.174, 2.232, 33.883], ["Si", 12.289, 6.364, 33.883], ["Si", 9.932, 2.232, 33.883], ["Si", 7.532, 6.364, 33.883], ["Si", 7.487, 3.575, 33.883], ["Si", 5.087, 7.707, 33.883], ["Si", 2.729, 3.575, 33.883], ["Si", 9.844, 7.707, 33.883], ["Ti", 3.952, 2.903, 36.013], ["Ti", 11.067, 7.036, 36.013], ["Ti", 8.709, 2.903, 36.013], ["Ti", 6.309, 7.036, 36.013], ["Si", 6.308, 1.509, 36.013], ["Si", 3.908, 5.641, 36.013], ["Si", 1.55, 1.509, 36.013], ["Si", 8.665, 5.641, 36.013], ["Si", 6.353, 4.298, 36.013], ["Si", 8.753, 0.166, 36.013], ["Si", 11.11, 4.298, 36.013], ["Si", 3.996, 0.166, 36.013], ["Si", 3.524, 0.608, 14.857], ["Si", 10.661, 4.776, 14.983], ["Si", 8.246, 0.826, 15.288], ["Si", 6.044, 4.947, 15.228], ["Si", 6.051, 7.494, 15.277], ["Si", 8.397, 3.423, 15.179], ["Si", 10.76, 7.71, 14.989], ["Si", 3.656, 3.537, 14.614], ["Ti", 1.267, 2.078, 15.037], ["Ti", 8.471, 6.223, 15.261], ["Ti", 5.8, 2.144, 15.203], ["Ti", 3.522, 6.116, 15.106], ["Si", 10.731, 3.461, 12.878], ["Si", 8.333, 7.508, 12.9], ["Si", 5.956, 3.5, 12.969], ["Si", 13.08, 7.63, 12.978], ["Si", 1.131, 0.612, 12.927], ["Si", 8.281, 4.783, 13.005], ["Si", 5.891, 0.734, 12.916], ["Si", 3.518, 4.941, 12.773], ["Ti", 8.33, 2.067, 12.978], ["Ti", 5.917, 6.186, 12.986], ["Ti", 3.53, 2.021, 12.774], ["Ti", 10.683, 6.213, 12.858], ["Si", 2.312, 2.749, 10.734], ["Si", 9.439, 6.868, 10.763], ["Si", 7.095, 2.728, 10.813], ["Si", 4.695, 6.882, 10.805], ["Si", 9.549, 1.393, 10.804], ["Si", 7.153, 5.529, 10.812], ["Si", 4.811, 1.394, 10.738], ["Si", 11.87, 5.535, 10.726], ["Ti", 9.479, 4.141, 10.789], ["Ti", 2.379, 0.0, 10.782], ["Ti", 4.76, 4.131, 10.755], ["Ti", 7.145, 0.0, 10.799], ["Ti", 11.127, 7.052, 27.391], ["Ti", 3.753, 2.84, 27.449], ["Ti", 6.383, 7.066, 27.468], ["Ti", 8.601, 3.043, 27.2], ["Si", 4.019, 5.644, 27.444], ["Si", 6.298, 1.502, 27.351], ["Si", 8.747, 5.798, 27.427], ["Si", 1.248, 1.47, 27.591], ["Si", 8.751, 0.027, 27.357], ["Si", 6.191, 4.213, 27.46], ["Si", 4.093, 0.131, 27.677], ["Si", 11.083, 4.387, 27.35], ["Ti", 13.43, 7.027, 29.602], ["Ti", 6.361, 2.879, 29.589], ["Ti", 8.668, 6.994, 29.681], ["Ti", 11.11, 2.939, 29.599], ["Si", 4.003, 4.3, 29.59], ["Si", 6.38, 0.17, 29.579], ["Si", 8.745, 4.303, 29.539], ["Si", 1.627, 0.161, 29.648], ["Si", 6.276, 5.608, 29.61], ["Si", 8.696, 1.531, 29.521], ["Si", 11.012, 5.648, 29.577], ["Si", 3.916, 1.526, 29.658], ["Ti", 12.266, 4.967, 31.727], ["Ti", 5.161, 0.837, 31.742], ["Ti", 7.525, 4.967, 31.734], ["Ti", 9.896, 0.842, 31.73], ["Si", 5.112, 3.565, 31.729], ["Si", 12.215, 7.705, 31.728], ["Si", 9.838, 3.565, 31.718], ["Si", 7.453, 7.712, 31.774], ["Si", 5.158, 6.37, 31.733], ["Si", 7.585, 2.239, 31.727], ["Si", 9.943, 6.367, 31.755], ["Si", 2.791, 2.24, 31.759], ["N", 10.132, 5.179, 22.991], ["Ta", 7.239, 0.523, 25.026], ["N", 4.416, 6.985, 21.886], ["Ta", 6.193, 6.297, 20.753], ["N", 12.353, 7.578, 18.793], ["Ta", 8.781, 3.405, 22.926], ["N", 1.448, 0.221, 20.709], ["Ta", 6.969, 6.692, 17.747], ["N", 5.445, 2.388, 17.352], ["N", 6.953, 2.61, 23.735], ["N", 10.046, 7.693, 21.868], ["Ta", 7.005, 3.933, 17.387], ["Ta", 8.594, 7.839, 25.187], ["Ta", 4.756, 6.941, 25.163], ["N", 3.263, 4.276, 22.849], ["N", 9.433, 1.318, 18.563], ["N", 9.353, 3.909, 20.772], ["N", 7.31, 5.163, 19.129], ["Ta", 7.205, 1.284, 17.977], ["Ta", 6.481, 1.189, 22.244], ["N", 8.55, 1.604, 21.785], ["Ta", 3.202, 4.634, 25.113], ["N", 9.285, 0.689, 24.568], ["Ta", 3.59, 3.531, 17.049], ["N", 2.85, 0.074, 23.197], ["Ta", 0.776, 0.372, 22.843], ["Ta", 4.686, 2.594, 19.475], ["N", 10.724, 2.477, 23.061], ["N", 10.888, 4.474, 18.098], ["Ta", 2.091, 1.136, 18.644], ["Ta", 7.359, 3.474, 20.366], ["N", 8.908, 3.737, 25.093], ["Ta", 8.892, 0.265, 20.336], ["N", 5.234, 0.885, 24.29], ["N", 7.22, 4.979, 22.122], ["Ta", 3.437, 0.534, 21.127], ["N", 2.663, 2.524, 20.186], ["Ta", 3.686, 5.501, 19.162], ["N", 8.958, 6.525, 17.377], ["Ta", 4.411, 7.747, 17.303], ["N", 5.112, 4.405, 20.458], ["Ta", 8.561, 6.464, 22.653], ["N", 2.071, 2.173, 16.914], ["N", 6.702, 7.104, 25.408], ["N", 3.544, 5.679, 17.115], ["Ta", 10.104, 5.5, 25.062], ["Ta", 11.907, 6.607, 22.505], ["N", 5.31, 4.88, 24.543], ["Ta", 7.249, 5.085, 25.311], ["Ta", 10.648, 7.625, 19.892], ["N", 12.055, 6.684, 24.583], ["Ta", 11.019, 6.402, 17.219], ["Ta", 5.415, 2.79, 25.218], ["Ta", 5.389, 3.934, 22.533], ["Ta", 4.557, 0.353, 17.18], ["N", 11.572, 5.688, 20.537], ["N", 3.283, 2.487, 25.469], ["Ta", 10.595, 2.531, 25.261], ["N", 4.637, 2.091, 21.838], ["Ta", 11.309, 3.832, 21.373], ["Ta", 9.386, 5.22, 19.212], ["Ta", 3.316, 2.164, 23.462], ["N", 5.211, 6.763, 18.977], ["Ta", 9.667, 2.993, 17.416], ["N", 6.557, 1.569, 20.012], ["N", 4.144, 0.489, 19.245]]}, "run_times": ["r²SCAN relaxation of a bulk crystal, in our DFT code (6 atoms): 27 s on 8 vCPUs (AMD EPYC).", "r²SCAN relaxation of the bulk crystals on their common plane lattice, in our DFT code (6 atoms): 36 s on 16 vCPUs (AMD EPYC).", "melting and quenching of the film with the learned potentials PET-MAD-XS and PET-MAD (186 atoms): 1,144 s on 16 vCPUs (Intel Xeon).", "r²SCAN relaxation of the stack, in our DFT code, 3 runs (186 atoms): 57 to 79 s each on one H200.", "r²SCAN single point, in our DFT code, 18 runs (48 to 186 atoms): 24 to 256 s each on one H200.", "search for the weakest rigid cut with the learned potentials PET-MAD-XS and PET-MAD, 3 runs (186 atoms): 102 to 144 s each on 16 vCPUs (AMD EPYC, Intel Xeon).", "r²SCAN single point, in our DFT code, 8 runs (36 to 60 atoms): 393 to 724 s each on 16 vCPUs (AMD EPYC).", "r²SCAN relaxation of one of the parted halves, in our DFT code, 3 runs (138 atoms): 2,059 to 3,024 s each on 32 vCPUs (Intel Xeon).", "r²SCAN single point, in our DFT code, 3 runs (138 atoms): 95 to 167 s each on one H100.", "PBEsol relaxation of a bulk crystal, in our DFT code (6 atoms): 28 s on 16 vCPUs (AMD EPYC).", "PBEsol single point, in our DFT code, 3 runs (126 to 186 atoms): 35 to 67 s each on one H100.", "RPBE relaxation of a bulk crystal, in our DFT code (6 atoms): 38 s on 16 vCPUs (AMD EPYC).", "RPBE single point, in our DFT code, 3 runs (126 to 186 atoms): 36 to 71 s each on one H100.", "r²SCAN relaxation of one of the parted halves, in our DFT code (48 atoms): 10 s on one H200.", "PBEsol single point, in our DFT code, 4 runs (48 to 60 atoms): 221 to 466 s each on 16 vCPUs (AMD EPYC, Intel Xeon).", "RPBE single point, in our DFT code, 4 runs (48 to 60 atoms): 220 to 486 s each on 16 vCPUs (AMD EPYC, Intel Xeon).", "PBEsol single point, in our DFT code, 2 runs (126 to 138 atoms): 449 to 909 s each on 32 vCPUs (AMD EPYC, Intel Xeon).", "RPBE single point, in our DFT code, 2 runs (126 to 138 atoms): 498 to 1,362 s each on 32 vCPUs (AMD EPYC, Intel Xeon).", "PBEsol single point, in our DFT code, in which at least one calculation stopped for want of memory: 1,034 s on 32 vCPUs (Intel Xeon).", "RPBE single point, in our DFT code, in which at least one calculation stopped for want of memory: 967 s on 32 vCPUs (Intel Xeon).", "r²SCAN single point, in our DFT code, 2 runs (126 atoms): 2,937 to 10,068 s each on 32 vCPUs (AMD EPYC, AMD EPYC 9755).", "r²SCAN transmission in our DFT code, 3 runs (318 atoms): 130 to 139 s each on one H200.", "PBEsol transmission in our DFT code (318 atoms): 110 s on one H200.", "LAK transmission in our DFT code (318 atoms): 152 s on one H200.", "r²SCAN relaxation of one of the parted halves, in our DFT code, 2 runs (48 atoms): 98 to 145 s each on 16 vCPUs (AMD EPYC)."]}